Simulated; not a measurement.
{"formula": "LaMoO4Br", "space_group": "Pc", "property": "Raman spectrum", "method": {"name": "harmonic modes at Γ, from force constants, Born charges and Raman tensors by perturbation theory in r²SCAN, with Placzek's formula for a powder's areas at 532 nm and 300 K, off resonance", "program": "The DFT code, with our own scripts for the modes, their symmetries and their areas", "known_error": "In our tests on 40 insulators, half of 110 measured Raman lines were met within 1.4%, and nine in ten within 7%; the line of largest area was the one that is measured strongest in 8 of 10 crystals (whose spectra we took from memory), and no efficiency was set against a measured one."}, "notes": ["Strongest means of largest area. Widths aren't calculated, and a narrow line may stand taller.", "Only a few kinds of bond are examined in naming a mode's motion, so it may also stretch others.", "Stability away from Γ wasn't calculated.", "The remaining notes are on the crystal's structure and ground state.", "The gap in r²SCAN is typically 20 to 30% too narrow, by our tests."], "caution": "Some of these results are doubtful; see the notes after them.", "structure": {"cell": {"a": 9.854, "b": 5.863, "c": 8.11, "beta": 90.06}, "sites": [["La", "2a", 0, 0.0457, 0], ["La", "2a", 0.4366, 0.4533, 0.2489], ["Mo", "2a", 0.5788, 0.0029, 0.0353], ["Mo", "2a", 0.8578, 0.4933, 0.7851], ["O", "2a", 0.4915, 0.2673, 0.52], ["O", "2a", 0.4952, 0.261, 0.9701], ["O", "2a", 0.5677, 0.0612, 0.2484], ["O", "2a", 0.6839, 0.491, 0.7425], ["O", "2a", 0.7527, 0.0147, 0.4951], ["O", "2a", 0.8683, 0.4372, 0.9985], ["O", "2a", 0.9411, 0.2327, 0.2703], ["O", "2a", 0.9456, 0.239, 0.7211], ["Br", "2a", 0.1903, 0.4985, 0.9974], ["Br", "2a", 0.2462, 0.0009, 0.2475]], "relaxed_in": "r²SCAN", "starting_structure": "a calculated one from the Materials Project"}, "values": {"lines_allowed_by_symmetry": 81, "strongest_line_cm-1": 903, "strongest_line_percent_of_area": 30, "strongest_line_efficiency_1e-9_per_cm_per_sr": 510, "total_efficiency_1e-9_per_cm_per_sr": 1700, "lines": [{"frequency_cm-1": 56, "symmetry": "A″", "area_percent_of_strongest": 3, "kinetic_energy_and_motion": "La 63%, Mo 24%"}, {"frequency_cm-1": 60, "symmetry": "A′", "area_percent_of_strongest": 2, "kinetic_energy_and_motion": "La 55%, Mo 27%"}, {"frequency_cm-1": 62, "symmetry": "A″", "area_percent_of_strongest": "<1", "kinetic_energy_and_motion": "Br 76%"}, {"frequency_cm-1": 76, "symmetry": "A′", "area_percent_of_strongest": 1, "kinetic_energy_and_motion": "Br 74%, Mo 16%"}, {"frequency_cm-1": 87, "symmetry": "A′", "area_percent_of_strongest": 5, "kinetic_energy_and_motion": "La 88%"}, {"frequency_cm-1": 90, "symmetry": "A′", "area_percent_of_strongest": "<1", "kinetic_energy_and_motion": "La 90%"}, {"frequency_cm-1": 91, "symmetry": "A″", "area_percent_of_strongest": "<1", "kinetic_energy_and_motion": "La 50%, Br 36%"}, {"frequency_cm-1": 92, "symmetry": "A″", "area_percent_of_strongest": "<1", "kinetic_energy_and_motion": "La 59%, Br 27%"}, {"frequency_cm-1": 96, "symmetry": "A′", "area_percent_of_strongest": 4, "kinetic_energy_and_motion": "Br 86%"}, {"frequency_cm-1": 101, "symmetry": "A″", "area_percent_of_strongest": "<1", "kinetic_energy_and_motion": "Br 69%, La 21%"}, {"frequency_cm-1": 105, "symmetry": "A″", "area_percent_of_strongest": "<1", "kinetic_energy_and_motion": "Br 54%, La 32%"}, {"frequency_cm-1": 106, "symmetry": "A′", "area_percent_of_strongest": "<1", "kinetic_energy_and_motion": "Br 89%"}, {"frequency_cm-1": 106, "symmetry": "A′", "area_percent_of_strongest": 5, "kinetic_energy_and_motion": "Br 85%"}, {"frequency_cm-1": 110, "symmetry": "A″", "area_percent_of_strongest": "<1", "kinetic_energy_and_motion": "Br 83%"}, {"frequency_cm-1": 111, "symmetry": "A″", "area_percent_of_strongest": "<1", "kinetic_energy_and_motion": "Br 82%"}, {"frequency_cm-1": 117, "symmetry": "A′", "area_percent_of_strongest": 3, "kinetic_energy_and_motion": "Br 76%"}, {"frequency_cm-1": 121, "symmetry": "A′", "area_percent_of_strongest": 1, "kinetic_energy_and_motion": "La 44%, Mo 31%, O 18%"}, {"frequency_cm-1": 122, "symmetry": "A″", "area_percent_of_strongest": 1, "kinetic_energy_and_motion": "O 52%, Br 25%, Mo 15%"}, {"frequency_cm-1": 123, "symmetry": "A′", "area_percent_of_strongest": "<1", "kinetic_energy_and_motion": "La 36%, Mo 28%, O 19%"}, {"frequency_cm-1": 128, "symmetry": "A″", "area_percent_of_strongest": "<1", "kinetic_energy_and_motion": "O 44%, Mo 26%, La 21%"}, {"frequency_cm-1": 130, "symmetry": "A′", "area_percent_of_strongest": 1, "kinetic_energy_and_motion": "Br 44%, La 43%"}, {"frequency_cm-1": 132, "symmetry": "A′", "area_percent_of_strongest": 4, "kinetic_energy_and_motion": "Mo 40%, O 28%, La 19%; shifts MoO₄ groups"}, {"frequency_cm-1": 132, "symmetry": "A″", "area_percent_of_strongest": "<1", "kinetic_energy_and_motion": "O 33%, La 26%, Mo 22%"}, {"frequency_cm-1": 136, "symmetry": "A″", "area_percent_of_strongest": 2, "kinetic_energy_and_motion": "La 53%, O 25%, Mo 17%"}, {"frequency_cm-1": 144, "symmetry": "A″", "area_percent_of_strongest": 3, "kinetic_energy_and_motion": "Br 43%, O 36%, La 17%"}, {"frequency_cm-1": 146, "symmetry": "A″", "area_percent_of_strongest": 1, "kinetic_energy_and_motion": "La 35%, Mo 26%, O 26%"}, {"frequency_cm-1": 146, "symmetry": "A′", "area_percent_of_strongest": 3, "kinetic_energy_and_motion": "O 45%, Mo 27%, La 25%"}, {"frequency_cm-1": 148, "symmetry": "A′", "area_percent_of_strongest": 2, "kinetic_energy_and_motion": "O 63%, Mo 22%"}, {"frequency_cm-1": 151, "symmetry": "A′", "area_percent_of_strongest": 6, "kinetic_energy_and_motion": "La 56%, O 21%"}, {"frequency_cm-1": 153, "symmetry": "A″", "area_percent_of_strongest": "<1", "kinetic_energy_and_motion": "La 47%, O 36%"}, {"frequency_cm-1": 157, "symmetry": "A″", "area_percent_of_strongest": 1, "kinetic_energy_and_motion": "O 51%, La 28%"}, {"frequency_cm-1": 163, "symmetry": "A′", "area_percent_of_strongest": 1, "kinetic_energy_and_motion": "Mo 35%, O 35%, Br 20%"}, {"frequency_cm-1": 166, "symmetry": "A″", "area_percent_of_strongest": "<1", "kinetic_energy_and_motion": "Mo 48%, O 34%; shifts MoO₄ groups"}, {"frequency_cm-1": 168, "symmetry": "A″", "area_percent_of_strongest": "<1", "kinetic_energy_and_motion": "Mo 40%, O 37%; shifts MoO₄ groups"}, {"frequency_cm-1": 170, "symmetry": "A′", "area_percent_of_strongest": "<1", "kinetic_energy_and_motion": "O 58%, Mo 32%"}, {"frequency_cm-1": 174, "symmetry": "A′", "area_percent_of_strongest": 1, "kinetic_energy_and_motion": "O 66%, Mo 28%"}, {"frequency_cm-1": 187, "symmetry": "A′", "area_percent_of_strongest": 1, "kinetic_energy_and_motion": "O 95%; turns MoO₄ groups"}, {"frequency_cm-1": 188, "symmetry": "A′", "area_percent_of_strongest": 3, "kinetic_energy_and_motion": "O 89%; turns MoO₄ groups"}, {"frequency_cm-1": 195, "symmetry": "A″", "area_percent_of_strongest": "<1", "kinetic_energy_and_motion": "O 64%, Mo 23%; turns MoO₄ groups"}, {"frequency_cm-1": 197, "symmetry": "A″", "area_percent_of_strongest": "<1", "kinetic_energy_and_motion": "Mo 41%, O 36%, La 23%"}, {"frequency_cm-1": 200, "symmetry": "A″", "area_percent_of_strongest": "<1", "kinetic_energy_and_motion": "O 55%, Mo 28%, La 16%"}, {"frequency_cm-1": 246, "symmetry": "A′", "area_percent_of_strongest": 4, "kinetic_energy_and_motion": "O 95%; turns MoO₄ groups"}, {"frequency_cm-1": 249, "symmetry": "A′", "area_percent_of_strongest": 2, "kinetic_energy_and_motion": "O 97%; turns MoO₄ groups"}, {"frequency_cm-1": 262, "symmetry": "A″", "area_percent_of_strongest": 15, "kinetic_energy_and_motion": "O 98%"}, {"frequency_cm-1": 267, "symmetry": "A″", "area_percent_of_strongest": 2, "kinetic_energy_and_motion": "O 96%; bends MoO₄ groups"}, {"frequency_cm-1": 290, "symmetry": "A′", "area_percent_of_strongest": 3, "kinetic_energy_and_motion": "O 87%; bends MoO₄ groups"}, {"frequency_cm-1": 302, "symmetry": "A′", "area_percent_of_strongest": 8, "kinetic_energy_and_motion": "O 94%; bends MoO₄ groups"}, {"frequency_cm-1": 306, "symmetry": "A′", "area_percent_of_strongest": 8, "kinetic_energy_and_motion": "O 93%; bends MoO₄ groups"}, {"frequency_cm-1": 306, "symmetry": "A″", "area_percent_of_strongest": "<1", "kinetic_energy_and_motion": "O 89%; bends MoO₄ groups"}, {"frequency_cm-1": 310, "symmetry": "A″", "area_percent_of_strongest": "<1", "kinetic_energy_and_motion": "O 87%; bends MoO₄ groups"}, {"frequency_cm-1": 311, "symmetry": "A′", "area_percent_of_strongest": 7, "kinetic_energy_and_motion": "O 92%; bends MoO₄ groups"}, {"frequency_cm-1": 325, "symmetry": "A″", "area_percent_of_strongest": 10, "kinetic_energy_and_motion": "O 95%; turns MoO₄ groups"}, {"frequency_cm-1": 338, "symmetry": "A″", "area_percent_of_strongest": 3, "kinetic_energy_and_motion": "O 95%; bends MoO₄ groups"}, {"frequency_cm-1": 349, "symmetry": "A″", "area_percent_of_strongest": "<1", "kinetic_energy_and_motion": "O 93%; bends MoO₄ groups"}, {"frequency_cm-1": 350, "symmetry": "A″", "area_percent_of_strongest": 3, "kinetic_energy_and_motion": "O 96%; bends MoO₄ groups"}, {"frequency_cm-1": 351, "symmetry": "A′", "area_percent_of_strongest": 5, "kinetic_energy_and_motion": "O 84%, Mo 15%; bends MoO₄ groups"}, {"frequency_cm-1": 362, "symmetry": "A′", "area_percent_of_strongest": 2, "kinetic_energy_and_motion": "O 82%, Mo 17%; bends MoO₄ groups"}, {"frequency_cm-1": 365, "symmetry": "A′", "area_percent_of_strongest": 6, "kinetic_energy_and_motion": "O 82%, Mo 17%; bends MoO₄ groups"}, {"frequency_cm-1": 373, "symmetry": "A′", "area_percent_of_strongest": 8, "kinetic_energy_and_motion": "O 87%; bends MoO₄ groups"}, {"frequency_cm-1": 375, "symmetry": "A″", "area_percent_of_strongest": 25, "kinetic_energy_and_motion": "O 89%; bends MoO₄ groups"}, {"frequency_cm-1": 394, "symmetry": "A″", "area_percent_of_strongest": "<1", "kinetic_energy_and_motion": "O 90%; bends MoO₄ groups"}, {"frequency_cm-1": 417, "symmetry": "A″", "area_percent_of_strongest": "<1", "kinetic_energy_and_motion": "O 94%; bends MoO₄ groups"}, {"frequency_cm-1": 418, "symmetry": "A″", "area_percent_of_strongest": "<1", "kinetic_energy_and_motion": "O 92%; bends MoO₄ groups"}, {"frequency_cm-1": 427, "symmetry": "A′", "area_percent_of_strongest": "<1", "kinetic_energy_and_motion": "O 95%; bends MoO₄ groups"}, {"frequency_cm-1": 429, "symmetry": "A′", "area_percent_of_strongest": 2, "kinetic_energy_and_motion": "O 95%; bends MoO₄ groups"}, {"frequency_cm-1": 716, "symmetry": "A″", "area_percent_of_strongest": "<1", "kinetic_energy_and_motion": "O 76%, Mo 24%; stretches Mo–O antisymmetrically"}, {"frequency_cm-1": 717, "symmetry": "A″", "area_percent_of_strongest": 3, "kinetic_energy_and_motion": "O 75%, Mo 24%; stretches Mo–O antisymmetrically"}, {"frequency_cm-1": 721, "symmetry": "A′", "area_percent_of_strongest": "<1", "kinetic_energy_and_motion": "O 77%, Mo 23%; stretches Mo–O antisymmetrically"}, {"frequency_cm-1": 722, "symmetry": "A′", "area_percent_of_strongest": "<1", "kinetic_energy_and_motion": "O 77%, Mo 23%; stretches Mo–O antisymmetrically"}, {"frequency_cm-1": 767, "symmetry": "A′", "area_percent_of_strongest": 5, "kinetic_energy_and_motion": "O 89%; stretches Mo–O antisymmetrically"}, {"frequency_cm-1": 769, "symmetry": "A′", "area_percent_of_strongest": 16, "kinetic_energy_and_motion": "O 89%; stretches Mo–O antisymmetrically"}, {"frequency_cm-1": 779, "symmetry": "A″", "area_percent_of_strongest": "<1", "kinetic_energy_and_motion": "O 84%, Mo 16%; stretches Mo–O antisymmetrically"}, {"frequency_cm-1": 781, "symmetry": "A″", "area_percent_of_strongest": 3, "kinetic_energy_and_motion": "O 84%, Mo 16%; stretches Mo–O antisymmetrically"}, {"frequency_cm-1": 812, "symmetry": "A′", "area_percent_of_strongest": 27, "kinetic_energy_and_motion": "O 79%, Mo 21%; stretches Mo–O antisymmetrically"}, {"frequency_cm-1": 852, "symmetry": "A′", "area_percent_of_strongest": "<1", "kinetic_energy_and_motion": "O 91%; stretches Mo–O"}, {"frequency_cm-1": 863, "symmetry": "A″", "area_percent_of_strongest": "<1", "kinetic_energy_and_motion": "O 81%, Mo 19%; stretches Mo–O antisymmetrically"}, {"frequency_cm-1": 864, "symmetry": "A″", "area_percent_of_strongest": "<1", "kinetic_energy_and_motion": "O 81%, Mo 19%; stretches Mo–O antisymmetrically"}, {"frequency_cm-1": 903, "symmetry": "A′", "area_percent_of_strongest": 100, "kinetic_energy_and_motion": "O 98%; stretches Mo–O symmetrically"}, {"frequency_cm-1": 928, "symmetry": "A′", "area_percent_of_strongest": "<1", "kinetic_energy_and_motion": "O 91%; stretches Mo–O"}, {"frequency_cm-1": 948, "symmetry": "A″", "area_percent_of_strongest": "<1", "kinetic_energy_and_motion": "O 96%; stretches Mo–O"}, {"frequency_cm-1": 949, "symmetry": "A″", "area_percent_of_strongest": "<1", "kinetic_energy_and_motion": "O 96%; stretches Mo–O"}], "optical_modes_by_where_symmetry_allows_them": {"Raman and infrared": "40A′ + 41A″"}, "mean_electronic_permittivity": 4.38}, "ground_state": {"method": "r²SCAN", "program": "dft", "energy_above_hull_meV_per_atom": 0, "magnetic_order": "none"}, "notes_on_the_results": {"notes": ["In the vibration at 903 cm⁻¹, with the largest move of an atom taken as 0.1 Å, the first-order changes of length include +0.05 to +0.11 Å for Mo–O (1.75 to 1.81 Å long, and changing most at 1.75) and −0.10 to −0.01 Å for La–O (2.46 to 2.64 Å long, and changing most at 2.46).", "For the three strongest lines, the sites with at least 15% of the kinetic energy are: O5 (27%) and O4 (24%) in the A′ line at 903 cm⁻¹; O5 (15%) in the A′ line at 812 cm⁻¹; O6 (22%), O1 (22%) and O3 (19%) in the A″ line at 375 cm⁻¹. An element's sites are numbered in the structure's order.", "With a least direct gap of only 2.35 eV in r²SCAN, the Raman strengths are rough, and in our test a gap of 1.2 eV gave ZnO the wrong strongest line. They grow fast as a gap narrows, so any error in the gap shows in them, and a laser of 2.33 eV that is near the real gap, or above it, gives other strengths, by resonance.", "Polar modes are given at their transverse frequencies, with only the Raman area that is scattered within about 15 cm⁻¹ of those. Their longitudinal and oblique waves scatter at other frequencies, up to 988 cm⁻¹, and are left out of the lines, the total and the shares."]}, "run_times": {"this_property": ["r²SCAN DFPT Γ-point phonons, permittivity and Born charges with their ground state (28 atoms, 36 k-points, further k-points of its own for the field's response): 3.2 min on 16 vCPUs (Intel Xeon).", "r²SCAN DFPT Raman tensors and χ⁽²⁾ with their ground state (28 atoms, 36 k-points, further k-points of its own for the field's response): 2.4 min on 16 vCPUs (Intel Xeon).", "Together these used 90 vCPU-minutes."]}}